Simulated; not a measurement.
{"formula": "K2LiNpS4", "space_group": "P2/m", "property": "electric field gradients and quadrupole couplings", "method": {"name": "r²SCAN", "program": "dft", "known_error": "In our tests on 74 crystals, none a known magnet or with a U, 83 quadrupole couplings lay typically 10% from the measured ones, but small ones can be far off, and in four salts with nearly degenerate d orbitals Fe's Mössbauer splittings were mostly 1.6 to 3 times too large."}, "notes": ["The gradients are for atoms at rest. Vzz is the tensor's principal value of largest size. A coupling is the size of eQVzz/h, for the isotope's tabulated quadrupole moment Q (Stone, IAEA, INDC(NDS)-0833, 2021). A site's number counts its element's sites in the structure's order.", "Spin–orbit coupling is left out, which can move the gradients at and beside Np. In our tests it moved some heavy elements' by next to nothing, and Bi's in Bi₂Se₃ by over half.", "The gradients are those of the magnetic state, whose order, uneven filling of the orbitals or slight distortion can give a site a gradient or an asymmetry that the structure's symmetry forbids. Where it makes a site's atoms differ, the largest is given. An NQR line leaves out the hyperfine field of that order, which would split it.", "The remaining notes are on the crystal's structure and ground state.", "A partly filled 5f shell has several states in r²SCAN, and a calculation can end in one that is up to 0.1 eV per atom above the lowest, with another gap and another ranking of the magnetic orders.", "The ground state's moments on neptunium are the spins alone, without the orbital moments that spin–orbit coupling brings. The real moments on neptunium, and their order, may be quite different, or they may vanish.", "r²SCAN puts the filled 5f levels of neptunium too high and the empty ones too low, so the real gap may be much wider than r²SCAN's.", "With spin–orbit coupling a gap in r²SCAN is usually too narrow, so it needn't be nearer the real one than the gap without.", "r²SCAN can choose the wrong magnetic order, or give one to a crystal that really has none."], "values": {"sites": {"K1": {"Vzz_1e21_V_per_m2": -2.07, "asymmetry": 0.33, "isotope": "39K", "quadrupole_coupling_size_MHz": 3.01, "highest_NQR_line_MHz": 1.53}, "K2": {"Vzz_1e21_V_per_m2": -2.66, "asymmetry": 0.33, "isotope": "39K", "quadrupole_coupling_size_MHz": 3.88, "highest_NQR_line_MHz": 1.98}, "Li": {"Vzz_1e21_V_per_m2": -0.047, "asymmetry": 0.58, "Vzz_axis": "at 14° to its shortest bond (to S)", "isotope": "7Li", "quadrupole_coupling_size_MHz": 0.045, "highest_NQR_line_MHz": 0.024}, "Np": {"Vzz_1e21_V_per_m2": null}, "S1": {"Vzz_1e21_V_per_m2": 2.18, "asymmetry": 0.31, "isotope": "33S", "quadrupole_coupling_size_MHz": 3.67, "highest_NQR_line_MHz": 1.86}, "S2": {"Vzz_1e21_V_per_m2": -1.89, "asymmetry": 0.13, "isotope": "33S", "quadrupole_coupling_size_MHz": 3.17, "highest_NQR_line_MHz": 1.59}}}, "structure": {"cell": {"a": 6.688, "b": 4.083, "c": 7.577, "beta": 107.24}, "sites": [["K", "1a", 0, 0, 0], ["K", "1e", 0.5, 0.5, 0], ["Li", "1f", 0, 0.5, 0.5], ["Np", "1g", 0.5, 0, 0.5], ["S", "2m", 0.2572, 0, 0.6963], ["S", "2n", 0.2721, 0.5, 0.302]], "relaxed_in": "r²SCAN", "starting_structure": "a calculated one from the Alexandria database"}, "ground_state": {"method": "r²SCAN", "program": "dft", "energy_above_hull_meV_per_atom": 82, "magnetic_order": "antiferromagnetic"}, "notes_on_the_results": {"notes": ["In 10²¹ V/m², Vzz comes out as +17.0 (asymmetry 0.26) at Np. That isn't given as a value, since the f shell may be partly filled, and this calculation can't be relied on for which of its orbitals are filled."]}, "run_times": {"this_property": ["r²SCAN single point with electric field gradients (16 atoms, 120 k-points, spin-polarised): 23 s on 16 vCPUs (Intel Xeon)."]}}